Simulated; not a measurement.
{"formula": "Si2H6Se", "space_group": "P4_32_12", "property": "band gap", "method": {"name": "HSE06, without phonons or spin–orbit coupling, but for the values that name the coupling", "program": "dft", "known_error": "In our tests on crystals of molecules or rare-gas atoms, HSE06's gap was 2 to 4.6 eV narrower than our G₀W₀'s and 3.8 narrower than one measured band gap, though 0.3 above one edge of absorption."}, "structure": {"cell": {"a": 8.152, "c": 15.261}, "sites": [["Si", "8b", 0.0972, 0.2642, 0.1469], ["Si", "8b", 0.1607, 0.2751, 0.6607], ["H", "8b", 0.0305, 0.393, 0.6861], ["H", "8b", 0.0592, 0.756, 0.695], ["H", "8b", 0.1032, 0.1569, 0.8853], ["H", "8b", 0.0935, 0.1058, 0.662], ["H", "8b", 0.0843, 0.3847, 0.0747], ["H", "8b", 0.1827, 0.7319, 0.3245], ["Se", "8b", 0.1268, 0.7879, 0.9913]], "relaxed_in": "r²SCAN+rVV10", "starting_structure": "a calculated one from the Materials Project"}, "values": {"band_gap_eV": 4.82, "gap_type": "direct", "valence_top_at": "Γ", "conduction_bottom_at": "Γ", "least_direct_gap_eV": 4.82, "band_gap_with_spin_orbit_eV": 4.81}, "ground_state": {"method": "r²SCAN+rVV10", "program": "dft", "energy_above_hull_meV_per_atom": 0, "band_gap_eV": 4.2, "magnetic_order": "none"}, "notes_on_the_results": {"notes": ["The gap with spin–orbit coupling is HSE06's, less the 0.01 eV that the coupling takes from the gap in r²SCAN on this structure."]}, "run_times": {"this_property": ["HSE06 single point with band energies (72 atoms, 8 k-points, bands at 3 k-points): 64 s on 32 vCPUs (Intel Xeon).", "r²SCAN single point (72 atoms, 8 k-points): 20 s on 4 vCPUs (AMD EPYC).", "r²SCAN single point (72 atoms, 75 k-points): 68 s on 16 vCPUs (Intel Xeon).", "r²SCAN single point with band energies, 2 runs (72 atoms, 8 k-points): 18 s (bands at 5 k-points) and 57 s (bands at 46 k-points) on 16 vCPUs (Intel Xeon).", "r²SCAN+SOC single point with band energies (72 atoms, 8 k-points, with a search for the band edges over many further k-points): 3.4 min on 16 vCPUs (Intel Xeon).", "Together these used 2.1 vCPU-hours.", "Of these, the runs added for a study of the band edges with spin–orbit coupling (methods run: r²SCAN, r²SCAN+SOC) used 94 vCPU-minutes.", "A calculation may also rest on runs that weren't added for it."]}}